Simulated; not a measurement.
{"formula": "Al3O4F", "space_group": "Cc", "property": "refractive index and optical absorption", "method": {"name": "r²SCAN by independent particles, moved to HSE06's gap, without excitons, local fields, phonons or spin–orbit coupling", "program": "dft", "known_error": "In our tests on 54 crystals with direct gaps over 1.2 eV, it missed the refractive index measured below the gap by 3% on average, while Abbe numbers were about a quarter too high, and absorption near the edge was often only half the measured."}, "notes": ["The onsets share the error of HSE06's gap. In our tests on 19 crystals other than halides to which it gave over 6 eV, HSE06 missed the measured gap, mostly an edge of absorption, by 0.65 eV on average, and was usually too narrow.", "The remaining notes are on the crystal's structure and ground state.", "The gap in r²SCAN is typically 20 to 30% too narrow, by our tests."], "values": {"refractive_index_at_long_wavelengths": 1.65, "electronic_permittivity": 2.71, "refractive_index_at_589_nm": 1.66, "refractive_index_at_589_nm_by_polarisation": {"at 15° from c": 1.64, "at 35° from a": 1.66, "along b": 1.66}, "birefringence_at_long_wavelengths": 0.019, "birefringence_at_589_nm": 0.019, "abbe_number": 95, "onset_of_direct_absorption_at_1_per_μm_eV": 7.58, "onset_above_band_gap_eV": 0.18, "onset_of_direct_absorption_at_10_per_μm_eV": 8.72, "direct_absorption_at_589_nm_per_μm": 0, "efficiency_of_an_ideal_solar_cell_0.5_μm_thick_by_direct_absorption_percent": 0.0}, "structure": {"cell": {"a": 9.597, "b": 4.775, "c": 6.665, "beta": 110.49}, "sites": [["Al", "4a", 0, 0.006, 0], ["Al", "4a", 0.1029, 0.489, 0.2036], ["Al", "4a", 0.3559, 0.0183, 0.2694], ["O", "4a", 0.0619, 0.3396, 0.4364], ["O", "4a", 0.1775, 0.1646, 0.1465], ["O", "4a", 0.3996, 0.1667, 0.5461], ["O", "4a", 0.4828, 0.3096, 0.2388], ["F", "4a", 0.287, 0.3383, 0.8327]], "relaxed_in": "r²SCAN", "starting_structure": "a calculated one from the Alexandria database"}, "ground_state": {"method": "r²SCAN", "program": "dft", "energy_above_hull_meV_per_atom": 74, "magnetic_order": "none"}, "notes_on_the_results": {"notes": ["Every transition is moved up by 1.04 eV, which makes the least direct gap 7.40 eV, as in HSE06. That is also its band gap.", "The transition across r²SCAN's least direct gap, at Γ, is weak: its Kane energy 2|p|²/m is 0.02 eV, as a mean over polarisations. The first transition at that point whose mean Kane energy is 1 eV or more lies 0.12 eV higher.", "Some polarisation reaches 1 per μm at 7.53 eV, and at 7.99 eV all of them do, a spread of 0.46 eV. The first polarisation lies at 22° from c and the last at 43° from a, 89° apart."]}, "run_times": {"this_property": ["HSE06 single point with band energies (16 atoms, 45 k-points, bands at 6 k-points): 16 s on 16 vCPUs (AMD EPYC).", "r²SCAN single point with independent-particle optics (16 atoms, 135 k-points, 80 bands, k·p interpolation between the k-points): 52 s on 4 vCPUs (AMD EPYC).", "r²SCAN single point with independent-particle optics (16 atoms, 135 k-points, 1 k-point for the optics, 28 empty bands): 23 s on 4 vCPUs (AMD EPYC).", "Together these used 9.3 vCPU-minutes."]}}